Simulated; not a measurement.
{"material": "amorphous Tm₀.₇B₀.₃O₁.₅ on 4H-SiC", "family": "amorphous insulators on GaN and silicon carbide", "design": {"channel": "4H-SiC", "host": "Tm", "guest": "B", "share": 0.3, "nitrogen": 0}, "what": "one periodic stack of amorphous Tm₀.₇B₀.₃O₁.₅ and 4H-SiC(0001), with two interfaces", "formula": "Tm28B12C120H24O72Si120", "method": "Quenched from the melt with the learned potential PET-MAD, and partly relaxed in r²SCAN (our DFT code) with the channel's inner planes held. The barriers use this stack's line-up, HSE06 edges for the channel, and dielectric-dependent PBE0 edges for the vibrating glass. The channel is two mirrored halves, whose backs are capped with hydrogen and face each other across a gap.", "check_against_measurements": {"summary": "Barriers for holes were compared with 18 photoemission values from three groups, mostly of simple oxides on GaN. A change of insulator within one group's values was 0.63 eV off, against 1.03 eV for predicting no change, but among the metal oxides alone it was hardly better than predicting no change. Barriers for electrons failed the same check (1.6 eV off, no better than no change), and oxynitrides, the interface's own dipole and the other properties are unchecked.", "properties": {"barrier for holes": {"bar": "missed, with an error in a change of 0.63 eV, where 0.5 was allowed and predicting no change gives 1.03", "least_change_taken_as_resolved": "0.65 eV"}}, "failed": {"barrier for electrons": "an error in a change of 1.63 eV, against a bar of 0.50 and 1.60 for predicting no change"}}, "known_limit": "Against 12 measured cases on GaN and SiC, ten of this method's conduction edges were within about 0.8 eV, as often high as low. MgO's was about 3 eV too low, and that of an oxide of Al and Ti 1.5 eV too high. So a change in the barrier for electrons between insulators was no better than predicting none. Where our DFT code holds a lanthanide's 4f shell in the core, it uses pslibrary's PAW files with an added f projector. That projector was set by agreement with VASP, so a repeat in VASP isn't wholly independent.", "caveats": ["The learned potential treated Tm as Lu. DFT has Tm with its 4f shell in the core, so the edges leave out any 4f levels.", "By our own rule, a cell is partly crystallised if its cations' strongest Bragg peak is over half a perfect crystal's. Glassy ones have 0.15 to 0.4 of it, and some lie between.", "The hybrid's gaps of these glasses can miss those of real films by about 2 eV either way. Silica's is 9.9 eV against a measured 8.9 (Afanas'ev and Stesmans, 2000), and MgO's barriers on GaN are 2.3 eV for holes and 0.1 for electrons, against a measured 1.2 and 2.8 (Supardan and colleagues, 2019)."], "quench_ps": 14.4, "partly_crystallised": false, "strongest_bragg_peak_of_the_cations": 0.199, "barriers_ev": {"electrons": 0.488, "holes": 2.885}, "r2scan_gap_at_one_k_point_ev": 3.021, "largest_force_left_ev_angstrom": 0.125, "structure_from_learned_potential": {"lattice_angstrom": [[9.228, 5.328, 0.0], [-9.228, 5.328, 0.0], [0.0, 0.0, 44.313]], "sites_fractional": [["Si", 0.9958, 0.4948, 0.6173], ["Si", 0.1703, 0.8391, 0.6199], ["Si", 0.0008, 0.0021, 0.6185], ["Si", 0.1665, 0.3373, 0.6179], ["Si", 0.3314, 0.672, 0.6195], ["Si", 0.3412, 0.1735, 0.6171], ["Si", 0.4989, 0.5033, 0.6193], ["Si", 0.6605, 0.8302, 0.6169], ["Si", 0.5017, 0.0041, 0.6193], ["Si", 0.6701, 0.3444, 0.6181], ["Si", 0.8398, 0.6713, 0.6184], ["Si", 0.8306, 0.1624, 0.6181], ["C", 0.1639, 0.6682, 0.6053], ["C", 0.3352, 0.0026, 0.6044], ["C", 0.1688, 0.1696, 0.605], ["C", 0.3337, 0.5052, 0.6048], ["C", 0.4968, 0.8361, 0.604], ["C", 0.5026, 0.3402, 0.6035], ["C", 0.6683, 0.6661, 0.6045], ["C", 0.8324, 0.9977, 0.6039], ["C", 0.6674, 0.1717, 0.6052], ["C", 0.8361, 0.5046, 0.6033], ["C", 0.0045, 0.8383, 0.6047], ["C", 0.9977, 0.3301, 0.6035], ["Si", 0.1663, 0.6673, 0.5621], ["Si", 0.3335, 0.9998, 0.5617], ["Si", 0.1668, 0.167, 0.5618], ["Si", 0.3336, 0.5013, 0.5619], ["Si", 0.4989, 0.8338, 0.5616], ["Si", 0.5005, 0.3348, 0.5613], ["Si", 0.6669, 0.666, 0.5618], ["Si", 0.8333, 0.9995, 0.5615], ["Si", 0.6666, 0.1675, 0.562], ["Si", 0.8336, 0.5008, 0.5612], ["Si", 0.0009, 0.8342, 0.5618], ["Si", 0.9994, 0.3326, 0.5613], ["C", 0.1667, 0.5, 0.5475], ["C", 0.3333, 0.8333, 0.5475], ["C", 0.1667, 1.0, 0.5475], ["C", 0.3333, 0.3333, 0.5475], ["C", 0.5, 0.6667, 0.5475], ["C", 0.5, 0.1667, 0.5475], ["C", 0.6667, 0.5, 0.5475], ["C", 0.8333, 0.8333, 0.5475], ["C", 0.6667, 1.0, 0.5475], ["C", 0.8333, 0.3333, 0.5475], ["C", 0.0, 0.6667, 0.5475], ["C", 0.0, 0.1667, 0.5475], ["Si", 0.1667, 0.5, 0.5048], ["Si", 0.3333, 0.8333, 0.5048], ["Si", 0.1667, 1.0, 0.5048], ["Si", 0.3333, 0.3333, 0.5048], ["Si", 0.5, 0.6667, 0.5048], ["Si", 0.5, 0.1667, 0.5048], ["Si", 0.6667, 0.5, 0.5048], ["Si", 0.8333, 0.8333, 0.5048], ["Si", 0.6667, 1.0, 0.5048], ["Si", 0.8333, 0.3333, 0.5048], ["Si", 0.0, 0.6667, 0.5048], ["Si", 0.0, 0.1667, 0.5048], ["C", 0.1667, 0.6667, 0.4906], ["C", 0.3333, 0.0, 0.4906], ["C", 0.1667, 0.1667, 0.4906], ["C", 0.3333, 0.5, 0.4906], ["C", 0.5, 0.8333, 0.4906], ["C", 0.5, 0.3333, 0.4906], ["C", 0.6667, 0.6667, 0.4906], ["C", 0.8333, 0.0, 0.4906], ["C", 0.6667, 0.1667, 0.4906], ["C", 0.8333, 0.5, 0.4906], ["C", 0.0, 0.8333, 0.4906], ["C", 0.0, 0.3333, 0.4906], ["Si", 0.1667, 0.6667, 0.448], ["Si", 0.3333, 0.0, 0.448], ["Si", 0.1667, 0.1667, 0.448], ["Si", 0.3333, 0.5, 0.448], ["Si", 0.5, 0.8333, 0.448], ["Si", 0.5, 0.3333, 0.448], ["Si", 0.6667, 0.6667, 0.448], ["Si", 0.8333, 0.0, 0.448], ["Si", 0.6667, 0.1667, 0.448], ["Si", 0.8333, 0.5, 0.448], ["Si", 0.0, 0.8333, 0.448], ["Si", 0.0, 0.3333, 0.448], ["C", 1.0, 0.5, 0.4339], ["C", 0.1667, 0.8333, 0.4339], ["C", 0.0, 0.0, 0.4339], ["C", 0.1667, 0.3333, 0.4339], ["C", 0.3333, 0.6667, 0.4339], ["C", 0.3333, 0.1667, 0.4339], ["C", 0.5, 0.5, 0.4339], ["C", 0.6667, 0.8333, 0.4339], ["C", 0.5, 1.0, 0.4339], ["C", 0.6667, 0.3333, 0.4339], ["C", 0.8333, 0.6667, 0.4339], ["C", 0.8333, 0.1667, 0.4339], ["Si", 1.0, 0.5, 0.3911], ["Si", 0.1667, 0.8333, 0.3911], ["Si", 0.0, 0.0, 0.3911], ["Si", 0.1667, 0.3333, 0.3911], ["Si", 0.3333, 0.6667, 0.3911], ["Si", 0.3333, 0.1667, 0.3911], ["Si", 0.5, 0.5, 0.3911], ["Si", 0.6667, 0.8333, 0.3911], ["Si", 0.5, 1.0, 0.3911], ["Si", 0.6667, 0.3333, 0.3911], ["Si", 0.8333, 0.6667, 0.3911], ["Si", 0.8333, 0.1667, 0.3911], ["C", 0.1667, 0.6667, 0.3769], ["C", 0.3333, 0.0, 0.3769], ["C", 0.1667, 0.1667, 0.3769], ["C", 0.3333, 0.5, 0.3769], ["C", 0.5, 0.8333, 0.3769], ["C", 0.5, 0.3333, 0.3769], ["C", 0.6667, 0.6667, 0.3769], ["C", 0.8333, 0.0, 0.3769], ["C", 0.6667, 0.1667, 0.3769], ["C", 0.8333, 0.5, 0.3769], ["C", 0.0, 0.8333, 0.3769], ["C", 0.0, 0.3333, 0.3769], ["H", 0.1667, 0.6667, 0.3528], ["H", 0.3333, 0.0, 0.3528], ["H", 0.1667, 0.1667, 0.3528], ["H", 0.3333, 0.5, 0.3528], ["H", 0.5, 0.8333, 0.3528], ["H", 0.5, 0.3333, 0.3528], ["H", 0.6667, 0.6667, 0.3528], ["H", 0.8333, 0.0, 0.3528], ["H", 0.6667, 0.1667, 0.3528], ["H", 0.8333, 0.5, 0.3528], ["H", 0.0, 0.8333, 0.3528], ["H", 0.0, 0.3333, 0.3528], ["Si", 0.9943, 0.4965, 0.0009], ["Si", 0.1649, 0.8327, 0.0016], ["Si", 0.0005, 0.9973, 0.0007], ["Si", 0.1689, 0.3319, 0.0003], ["Si", 0.3247, 0.6667, 0.9994], ["Si", 0.3301, 0.169, 0.0007], ["Si", 0.5032, 0.5096, 0.9972], ["Si", 0.6628, 0.8348, 0.0005], ["Si", 0.5013, 0.0054, 0.9998], ["Si", 0.6649, 0.3359, 0.9988], ["Si", 0.8323, 0.6657, 0.002], ["Si", 0.833, 0.17, 0.9997], ["C", 0.1619, 0.6651, 0.0152], ["C", 0.3334, 0.0034, 0.0139], ["C", 0.1641, 0.1651, 0.0152], ["C", 0.3339, 0.5029, 0.0127], ["C", 0.4953, 0.8339, 0.0138], ["C", 0.4978, 0.3385, 0.0125], ["C", 0.6656, 0.6694, 0.0142], ["C", 0.8332, 0.0013, 0.0134], ["C", 0.6673, 0.1699, 0.0143], ["C", 0.8296, 0.4986, 0.0152], ["C", 0.9988, 0.8329, 0.0153], ["C", 0.0017, 0.3323, 0.0139], ["Si", 0.1659, 0.6662, 0.0572], ["Si", 0.3338, 0.0009, 0.0568], ["Si", 0.1661, 0.1663, 0.0573], ["Si", 0.3339, 0.5007, 0.0562], ["Si", 0.4989, 0.8334, 0.0566], ["Si", 0.4998, 0.3349, 0.0561], ["Si", 0.6658, 0.6665, 0.0568], ["Si", 0.8333, 0.0004, 0.0566], ["Si", 0.6669, 0.1674, 0.0566], ["Si", 0.8325, 0.4994, 0.0571], ["Si", 0.9998, 0.8332, 0.0574], ["Si", 0.0003, 0.3329, 0.0567], ["C", 0.1667, 0.5, 0.0709], ["C", 0.3333, 0.8333, 0.0709], ["C", 0.1667, 1.0, 0.0709], ["C", 0.3333, 0.3333, 0.0709], ["C", 0.5, 0.6667, 0.0709], ["C", 0.5, 0.1667, 0.0709], ["C", 0.6667, 0.5, 0.0709], ["C", 0.8333, 0.8333, 0.0709], ["C", 0.6667, 1.0, 0.0709], ["C", 0.8333, 0.3333, 0.0709], ["C", 0.0, 0.6667, 0.0709], ["C", 0.0, 0.1667, 0.0709], ["Si", 0.1667, 0.5, 0.1136], ["Si", 0.3333, 0.8333, 0.1136], ["Si", 0.1667, 1.0, 0.1136], ["Si", 0.3333, 0.3333, 0.1136], ["Si", 0.5, 0.6667, 0.1136], ["Si", 0.5, 0.1667, 0.1136], ["Si", 0.6667, 0.5, 0.1136], ["Si", 0.8333, 0.8333, 0.1136], ["Si", 0.6667, 1.0, 0.1136], ["Si", 0.8333, 0.3333, 0.1136], ["Si", 0.0, 0.6667, 0.1136], ["Si", 0.0, 0.1667, 0.1136], ["C", 0.1667, 0.6667, 0.1279], ["C", 0.3333, 0.0, 0.1279], ["C", 0.1667, 0.1667, 0.1279], ["C", 0.3333, 0.5, 0.1279], ["C", 0.5, 0.8333, 0.1279], ["C", 0.5, 0.3333, 0.1279], ["C", 0.6667, 0.6667, 0.1279], ["C", 0.8333, 0.0, 0.1279], ["C", 0.6667, 0.1667, 0.1279], ["C", 0.8333, 0.5, 0.1279], ["C", 0.0, 0.8333, 0.1279], ["C", 0.0, 0.3333, 0.1279], ["Si", 0.1667, 0.6667, 0.1705], ["Si", 0.3333, 0.0, 0.1705], ["Si", 0.1667, 0.1667, 0.1705], ["Si", 0.3333, 0.5, 0.1705], ["Si", 0.5, 0.8333, 0.1705], ["Si", 0.5, 0.3333, 0.1705], ["Si", 0.6667, 0.6667, 0.1705], ["Si", 0.8333, 0.0, 0.1705], ["Si", 0.6667, 0.1667, 0.1705], ["Si", 0.8333, 0.5, 0.1705], ["Si", 0.0, 0.8333, 0.1705], ["Si", 0.0, 0.3333, 0.1705], ["C", 1.0, 0.5, 0.1845], ["C", 0.1667, 0.8333, 0.1845], ["C", 0.0, 0.0, 0.1845], ["C", 0.1667, 0.3333, 0.1845], ["C", 0.3333, 0.6667, 0.1845], ["C", 0.3333, 0.1667, 0.1845], ["C", 0.5, 0.5, 0.1845], ["C", 0.6667, 0.8333, 0.1845], ["C", 0.5, 1.0, 0.1845], ["C", 0.6667, 0.3333, 0.1845], ["C", 0.8333, 0.6667, 0.1845], ["C", 0.8333, 0.1667, 0.1845], ["Si", 1.0, 0.5, 0.2273], ["Si", 0.1667, 0.8333, 0.2273], ["Si", 0.0, 0.0, 0.2273], ["Si", 0.1667, 0.3333, 0.2273], ["Si", 0.3333, 0.6667, 0.2273], ["Si", 0.3333, 0.1667, 0.2273], ["Si", 0.5, 0.5, 0.2273], ["Si", 0.6667, 0.8333, 0.2273], ["Si", 0.5, 1.0, 0.2273], ["Si", 0.6667, 0.3333, 0.2273], ["Si", 0.8333, 0.6667, 0.2273], ["Si", 0.8333, 0.1667, 0.2273], ["C", 0.1667, 0.6667, 0.2415], ["C", 0.3333, 0.0, 0.2415], ["C", 0.1667, 0.1667, 0.2415], ["C", 0.3333, 0.5, 0.2415], ["C", 0.5, 0.8333, 0.2415], ["C", 0.5, 0.3333, 0.2415], ["C", 0.6667, 0.6667, 0.2415], ["C", 0.8333, 0.0, 0.2415], ["C", 0.6667, 0.1667, 0.2415], ["C", 0.8333, 0.5, 0.2415], ["C", 0.0, 0.8333, 0.2415], ["C", 0.0, 0.3333, 0.2415], ["H", 0.1667, 0.6667, 0.2657], ["H", 0.3333, 0.0, 0.2657], ["H", 0.1667, 0.1667, 0.2657], ["H", 0.3333, 0.5, 0.2657], ["H", 0.5, 0.8333, 0.2657], ["H", 0.5, 0.3333, 0.2657], ["H", 0.6667, 0.6667, 0.2657], ["H", 0.8333, 0.0, 0.2657], ["H", 0.6667, 0.1667, 0.2657], ["H", 0.8333, 0.5, 0.2657], ["H", 0.0, 0.8333, 0.2657], ["H", 0.0, 0.3333, 0.2657], ["O", 0.4687, 0.7319, 0.7842], ["Tm", 0.147, 0.957, 0.9299], ["O", 0.3944, 0.1764, 0.8487], ["O", 0.1245, 0.4991, 0.7065], ["O", 0.7342, 0.9755, 0.8419], ["Tm", 0.3715, 0.3109, 0.7411], ["O", 0.9931, 0.5369, 0.7616], ["O", 0.1633, 0.8317, 0.9652], ["O", 0.3234, 0.6794, 0.6568], ["Tm", 0.8337, 0.9985, 0.9389], ["O", 0.0839, 0.7743, 0.7953], ["O", 0.5741, 0.6438, 0.847], ["Tm", 0.8034, 0.9328, 0.6815], ["O", 0.7467, 0.9859, 0.7795], ["B", 0.9406, 0.4124, 0.8808], ["O", 0.5199, 0.4184, 0.7951], ["O", 0.7678, 0.5608, 0.7776], ["B", 0.4804, 0.5232, 0.862], ["B", 0.0139, 0.0156, 0.8779], ["O", 0.0304, 0.1331, 0.8614], ["O", 0.618, 0.9848, 0.7154], ["O", 0.4919, 0.5069, 0.6566], ["Tm", 0.3257, 0.5159, 0.6858], ["O", 0.5974, 0.2233, 0.7738], ["B", 0.7473, 0.1117, 0.7155], ["O", 0.5097, 0.1355, 0.8966], ["O", 0.3302, 0.4734, 0.8566], ["Tm", 0.3703, 0.5126, 0.8028], ["O", 0.8274, 0.1425, 0.6548], ["Tm", 0.7708, 0.4019, 0.7448], ["O", 0.2163, 0.2065, 0.9188], ["O", 0.8957, 0.9381, 0.8959], ["Tm", 0.4039, 0.1647, 0.8026], ["O", 0.8074, 0.3513, 0.8942], ["Tm", 0.9019, 0.1738, 0.8283], ["O", 0.3604, 0.0613, 0.7087], ["O", 0.1872, 0.3169, 0.9632], ["Tm", 0.6613, 0.8277, 0.8783], ["O", 0.1861, 0.5499, 0.8104], ["O", 0.4973, 0.6654, 0.9152], ["O", 0.1776, 0.8472, 0.6579], ["Tm", 0.2023, 0.0827, 0.684], ["O", 0.1657, 0.7688, 0.7227], ["B", 0.5705, 0.6209, 0.934], ["O", 0.5741, 0.3767, 0.7176], ["Tm", 0.5444, 0.9069, 0.8158], ["O", 0.3263, 0.9344, 0.8143], ["Tm", 0.9784, 0.7407, 0.7524], ["Tm", 0.6697, 0.1947, 0.9316], ["B", 0.835, 0.6816, 0.9357], ["O", 0.6631, 0.9827, 0.9113], ["O", 0.5149, 0.5346, 0.9597], ["O", 0.1625, 0.3465, 0.6546], ["Tm", 0.6169, 0.3141, 0.8659], ["O", 0.9818, 0.4828, 0.9651], ["O", 0.1439, 0.7488, 0.8447], ["B", 0.1493, 0.1628, 0.7909], ["O", 0.6569, 0.8387, 0.9636], ["O", 0.9614, 0.7287, 0.9204], ["Tm", 0.0334, 0.6464, 0.6839], ["O", 0.3057, 0.6695, 0.9627], ["O", 0.8294, 0.1679, 0.9623], ["O", 0.3058, 0.1694, 0.9631], ["O", 0.726, 0.4605, 0.826], ["O", 0.6592, 0.3327, 0.9627], ["Tm", 0.965, 0.5299, 0.8093], ["Tm", 0.6093, 0.8074, 0.7446], ["O", 0.1351, 0.997, 0.8793], ["Tm", 0.3713, 0.8628, 0.6933], ["O", 0.2243, 0.1267, 0.7707], ["O", 0.3646, 0.1843, 0.6537], ["O", 0.859, 0.6765, 0.6554], ["O", 0.7004, 0.7438, 0.7094], ["O", 0.4356, 0.8167, 0.8588], ["B", 0.6698, 0.4847, 0.8002], ["O", 0.6158, 0.1488, 0.8228], ["B", 0.1841, 0.8201, 0.8173], ["O", 0.8841, 0.8833, 0.7598], ["B", 0.8743, 0.9855, 0.7751], ["O", 0.0053, 0.9892, 0.9633], ["O", 0.5019, 0.0107, 0.6564], ["Tm", 0.2281, 0.6083, 0.8578], ["O", 0.3078, 0.4558, 0.7572], ["Tm", 0.2152, 0.6016, 0.7491], ["O", 0.5077, 0.0149, 0.9629], ["O", 0.2426, 0.2778, 0.7046], ["B", 0.6848, 0.2236, 0.7968], ["Tm", 0.4584, 0.8368, 0.9337], ["O", 0.8756, 0.1111, 0.7149], ["O", 0.2734, 0.8407, 0.9109], ["Tm", 0.2663, 0.2494, 0.8707], ["Tm", 0.1024, 0.6392, 0.9349], ["O", 0.757, 0.245, 0.711], ["O", 0.8306, 0.6597, 0.9657], ["O", 0.9793, 0.4711, 0.654], ["O", 0.8627, 0.5897, 0.7148], ["Tm", 0.9852, 0.3052, 0.6839], ["O", 0.5056, 0.4293, 0.878], ["O", 0.6414, 0.8174, 0.6528], ["O", 0.4053, 0.706, 0.7185], ["O", 0.9979, 0.1049, 0.7903], ["Tm", 0.6808, 0.5613, 0.6861], ["Tm", 0.5526, 0.2011, 0.685], ["O", 0.7102, 0.6646, 0.9219], ["O", 0.0022, 0.0011, 0.6564], ["O", 0.2257, 0.2561, 0.8135], ["O", 0.9537, 0.3851, 0.8504], ["Tm", 0.3428, 0.963, 0.8699], ["B", 0.24, 0.2405, 0.9484], ["O", 0.0695, 0.5079, 0.8946], ["O", 0.6725, 0.371, 0.6545], ["O", 0.8315, 0.2941, 0.7936]]}, "structure_after_r2scan": {"lattice_angstrom": [[9.228, 5.328, 0.0], [-9.228, 5.328, 0.0], [0.0, 0.0, 44.313]], "sites_fractional": [["Si", 0.9961, 0.4895, 0.6179], ["Si", 0.1688, 0.8347, 0.6181], ["Si", 0.0008, 0.9994, 0.6174], ["Si", 0.1696, 0.3374, 0.6185], ["Si", 0.3316, 0.673, 0.6186], ["Si", 0.3381, 0.1688, 0.6184], ["Si", 0.4992, 0.5011, 0.6191], ["Si", 0.6588, 0.828, 0.6165], ["Si", 0.5007, 0.002, 0.6194], ["Si", 0.6696, 0.3421, 0.6186], ["Si", 0.8393, 0.669, 0.6183], ["Si", 0.8339, 0.1615, 0.6193], ["C", 0.1627, 0.6643, 0.6048], ["C", 0.3348, 0.0007, 0.6043], ["C", 0.1691, 0.1686, 0.6052], ["C", 0.3352, 0.5055, 0.6048], ["C", 0.497, 0.8358, 0.6036], ["C", 0.5005, 0.336, 0.6042], ["C", 0.6682, 0.6645, 0.6045], ["C", 0.8314, 0.9958, 0.604], ["C", 0.6689, 0.1702, 0.6062], ["C", 0.8362, 0.5019, 0.6038], ["C", 0.003, 0.835, 0.6039], ["C", 0.9996, 0.3274, 0.6037], ["Si", 0.1658, 0.6661, 0.5618], ["Si", 0.3336, 0.9999, 0.5617], ["Si", 0.1671, 0.1671, 0.562], ["Si", 0.3338, 0.5013, 0.5619], ["Si", 0.4988, 0.8338, 0.5614], ["Si", 0.5, 0.3339, 0.5617], ["Si", 0.667, 0.6656, 0.5617], ["Si", 0.8331, 0.9993, 0.5615], ["Si", 0.6671, 0.1673, 0.5624], ["Si", 0.8337, 0.5003, 0.5615], ["Si", 0.0004, 0.8334, 0.5614], ["Si", 0.9996, 0.3318, 0.5615], ["C", 0.1667, 0.5, 0.5475], ["C", 0.3333, 0.8333, 0.5475], ["C", 0.1667, 1.0, 0.5475], ["C", 0.3333, 0.3333, 0.5475], ["C", 0.5, 0.6667, 0.5475], ["C", 0.5, 0.1667, 0.5475], ["C", 0.6667, 0.5, 0.5475], ["C", 0.8333, 0.8333, 0.5475], ["C", 0.6667, 1.0, 0.5475], ["C", 0.8333, 0.3333, 0.5475], ["C", 0.0, 0.6667, 0.5475], ["C", 0.0, 0.1667, 0.5475], ["Si", 0.1667, 0.5, 0.5048], ["Si", 0.3333, 0.8333, 0.5048], ["Si", 0.1667, 1.0, 0.5048], ["Si", 0.3333, 0.3333, 0.5048], ["Si", 0.5, 0.6667, 0.5048], ["Si", 0.5, 0.1667, 0.5048], ["Si", 0.6667, 0.5, 0.5048], ["Si", 0.8333, 0.8333, 0.5048], ["Si", 0.6667, 1.0, 0.5048], ["Si", 0.8333, 0.3333, 0.5048], ["Si", 0.0, 0.6667, 0.5048], ["Si", 0.0, 0.1667, 0.5048], ["C", 0.1667, 0.6667, 0.4906], ["C", 0.3333, 0.0, 0.4906], ["C", 0.1667, 0.1667, 0.4906], ["C", 0.3333, 0.5, 0.4906], ["C", 0.5, 0.8333, 0.4906], ["C", 0.5, 0.3333, 0.4906], ["C", 0.6667, 0.6667, 0.4906], ["C", 0.8333, 0.0, 0.4906], ["C", 0.6667, 0.1667, 0.4906], ["C", 0.8333, 0.5, 0.4906], ["C", 0.0, 0.8333, 0.4906], ["C", 0.0, 0.3333, 0.4906], ["Si", 0.1667, 0.6667, 0.448], ["Si", 0.3333, 0.0, 0.448], ["Si", 0.1667, 0.1667, 0.448], ["Si", 0.3333, 0.5, 0.448], ["Si", 0.5, 0.8333, 0.448], ["Si", 0.5, 0.3333, 0.448], ["Si", 0.6667, 0.6667, 0.448], ["Si", 0.8333, 0.0, 0.448], ["Si", 0.6667, 0.1667, 0.448], ["Si", 0.8333, 0.5, 0.448], ["Si", 0.0, 0.8333, 0.448], ["Si", 0.0, 0.3333, 0.448], ["C", 1.0, 0.5, 0.4339], ["C", 0.1667, 0.8333, 0.4339], ["C", 0.0, 0.0, 0.4339], ["C", 0.1667, 0.3333, 0.4339], ["C", 0.3333, 0.6667, 0.4339], ["C", 0.3333, 0.1667, 0.4339], ["C", 0.5, 0.5, 0.4339], ["C", 0.6667, 0.8333, 0.4339], ["C", 0.5, 1.0, 0.4339], ["C", 0.6667, 0.3333, 0.4339], ["C", 0.8333, 0.6667, 0.4339], ["C", 0.8333, 0.1667, 0.4339], ["Si", 1.0, 0.5, 0.3911], ["Si", 0.1667, 0.8333, 0.3911], ["Si", 0.0, 0.0, 0.3911], ["Si", 0.1667, 0.3333, 0.3911], ["Si", 0.3333, 0.6667, 0.3911], ["Si", 0.3333, 0.1667, 0.3911], ["Si", 0.5, 0.5, 0.3911], ["Si", 0.6667, 0.8333, 0.3911], ["Si", 0.5, 1.0, 0.3911], ["Si", 0.6667, 0.3333, 0.3911], ["Si", 0.8333, 0.6667, 0.3911], ["Si", 0.8333, 0.1667, 0.3911], ["C", 0.1667, 0.6667, 0.3769], ["C", 0.3333, 0.0, 0.3769], ["C", 0.1667, 0.1667, 0.3769], ["C", 0.3333, 0.5, 0.3769], ["C", 0.5, 0.8333, 0.3769], ["C", 0.5, 0.3333, 0.3769], ["C", 0.6667, 0.6667, 0.3769], ["C", 0.8333, 0.0, 0.3769], ["C", 0.6667, 0.1667, 0.3769], ["C", 0.8333, 0.5, 0.3769], ["C", 0.0, 0.8333, 0.3769], ["C", 0.0, 0.3333, 0.3769], ["H", 0.1667, 0.6667, 0.3528], ["H", 0.3333, 0.0, 0.3528], ["H", 0.1667, 0.1667, 0.3528], ["H", 0.3333, 0.5, 0.3528], ["H", 0.5, 0.8333, 0.3528], ["H", 0.5, 0.3333, 0.3528], ["H", 0.6667, 0.6667, 0.3528], ["H", 0.8333, 0.0, 0.3528], ["H", 0.6667, 0.1667, 0.3528], ["H", 0.8333, 0.5, 0.3528], ["H", 0.0, 0.8333, 0.3528], ["H", 0.0, 0.3333, 0.3528], ["Si", 0.9947, 0.4947, 0.0008], ["Si", 0.1654, 0.8304, 0.0013], ["Si", 0.0026, 0.9955, 0.001], ["Si", 0.17, 0.3299, 0.9998], ["Si", 0.3258, 0.6645, 0.9994], ["Si", 0.3309, 0.1669, 0.0006], ["Si", 0.5043, 0.5065, 0.9974], ["Si", 0.6629, 0.8318, 0.0006], ["Si", 0.5022, 0.003, 0.9996], ["Si", 0.6657, 0.3342, 0.9988], ["Si", 0.8334, 0.6644, 0.0019], ["Si", 0.8343, 0.1687, 0.9999], ["C", 0.1627, 0.6634, 0.015], ["C", 0.3341, 0.0014, 0.0136], ["C", 0.1655, 0.1641, 0.0151], ["C", 0.3348, 0.5008, 0.0125], ["C", 0.4961, 0.8322, 0.0137], ["C", 0.4985, 0.3361, 0.0124], ["C", 0.6667, 0.6674, 0.0142], ["C", 0.834, 0.9994, 0.0132], ["C", 0.6679, 0.1682, 0.0141], ["C", 0.8302, 0.4973, 0.0151], ["C", 0.9997, 0.8309, 0.0154], ["C", 0.003, 0.3311, 0.0138], ["Si", 0.1659, 0.6659, 0.057], ["Si", 0.3338, 0.0005, 0.0566], ["Si", 0.1662, 0.1662, 0.0572], ["Si", 0.3339, 0.5002, 0.056], ["Si", 0.4989, 0.833, 0.0565], ["Si", 0.4998, 0.3344, 0.056], ["Si", 0.6659, 0.6662, 0.0568], ["Si", 0.8335, 0.9999, 0.0565], ["Si", 0.667, 0.1671, 0.0566], ["Si", 0.8325, 0.4991, 0.057], ["Si", 0.9999, 0.8327, 0.0574], ["Si", 0.0008, 0.3327, 0.0566], ["C", 0.1667, 0.5, 0.0709], ["C", 0.3333, 0.8333, 0.0709], ["C", 0.1667, 1.0, 0.0709], ["C", 0.3333, 0.3333, 0.0709], ["C", 0.5, 0.6667, 0.0709], ["C", 0.5, 0.1667, 0.0709], ["C", 0.6667, 0.5, 0.0709], ["C", 0.8333, 0.8333, 0.0709], ["C", 0.6667, 1.0, 0.0709], ["C", 0.8333, 0.3333, 0.0709], ["C", 0.0, 0.6667, 0.0709], ["C", 0.0, 0.1667, 0.0709], ["Si", 0.1667, 0.5, 0.1136], ["Si", 0.3333, 0.8333, 0.1136], ["Si", 0.1667, 1.0, 0.1136], ["Si", 0.3333, 0.3333, 0.1136], ["Si", 0.5, 0.6667, 0.1136], ["Si", 0.5, 0.1667, 0.1136], ["Si", 0.6667, 0.5, 0.1136], ["Si", 0.8333, 0.8333, 0.1136], ["Si", 0.6667, 1.0, 0.1136], ["Si", 0.8333, 0.3333, 0.1136], ["Si", 0.0, 0.6667, 0.1136], ["Si", 0.0, 0.1667, 0.1136], ["C", 0.1667, 0.6667, 0.1279], ["C", 0.3333, 0.0, 0.1279], ["C", 0.1667, 0.1667, 0.1279], ["C", 0.3333, 0.5, 0.1279], ["C", 0.5, 0.8333, 0.1279], ["C", 0.5, 0.3333, 0.1279], ["C", 0.6667, 0.6667, 0.1279], ["C", 0.8333, 0.0, 0.1279], ["C", 0.6667, 0.1667, 0.1279], ["C", 0.8333, 0.5, 0.1279], ["C", 0.0, 0.8333, 0.1279], ["C", 0.0, 0.3333, 0.1279], ["Si", 0.1667, 0.6667, 0.1705], ["Si", 0.3333, 0.0, 0.1705], ["Si", 0.1667, 0.1667, 0.1705], ["Si", 0.3333, 0.5, 0.1705], ["Si", 0.5, 0.8333, 0.1705], ["Si", 0.5, 0.3333, 0.1705], ["Si", 0.6667, 0.6667, 0.1705], ["Si", 0.8333, 0.0, 0.1705], ["Si", 0.6667, 0.1667, 0.1705], ["Si", 0.8333, 0.5, 0.1705], ["Si", 0.0, 0.8333, 0.1705], ["Si", 0.0, 0.3333, 0.1705], ["C", 1.0, 0.5, 0.1845], ["C", 0.1667, 0.8333, 0.1845], ["C", 0.0, 0.0, 0.1845], ["C", 0.1667, 0.3333, 0.1845], ["C", 0.3333, 0.6667, 0.1845], ["C", 0.3333, 0.1667, 0.1845], ["C", 0.5, 0.5, 0.1845], ["C", 0.6667, 0.8333, 0.1845], ["C", 0.5, 1.0, 0.1845], ["C", 0.6667, 0.3333, 0.1845], ["C", 0.8333, 0.6667, 0.1845], ["C", 0.8333, 0.1667, 0.1845], ["Si", 1.0, 0.5, 0.2273], ["Si", 0.1667, 0.8333, 0.2273], ["Si", 0.0, 0.0, 0.2273], ["Si", 0.1667, 0.3333, 0.2273], ["Si", 0.3333, 0.6667, 0.2273], ["Si", 0.3333, 0.1667, 0.2273], ["Si", 0.5, 0.5, 0.2273], ["Si", 0.6667, 0.8333, 0.2273], ["Si", 0.5, 1.0, 0.2273], ["Si", 0.6667, 0.3333, 0.2273], ["Si", 0.8333, 0.6667, 0.2273], ["Si", 0.8333, 0.1667, 0.2273], ["C", 0.1667, 0.6667, 0.2415], ["C", 0.3333, 0.0, 0.2415], ["C", 0.1667, 0.1667, 0.2415], ["C", 0.3333, 0.5, 0.2415], ["C", 0.5, 0.8333, 0.2415], ["C", 0.5, 0.3333, 0.2415], ["C", 0.6667, 0.6667, 0.2415], ["C", 0.8333, 0.0, 0.2415], ["C", 0.6667, 0.1667, 0.2415], ["C", 0.8333, 0.5, 0.2415], ["C", 0.0, 0.8333, 0.2415], ["C", 0.0, 0.3333, 0.2415], ["H", 0.1667, 0.6667, 0.2657], ["H", 0.3333, 0.0, 0.2657], ["H", 0.1667, 0.1667, 0.2657], ["H", 0.3333, 0.5, 0.2657], ["H", 0.5, 0.8333, 0.2657], ["H", 0.5, 0.3333, 0.2657], ["H", 0.6667, 0.6667, 0.2657], ["H", 0.8333, 0.0, 0.2657], ["H", 0.6667, 0.1667, 0.2657], ["H", 0.8333, 0.5, 0.2657], ["H", 0.0, 0.8333, 0.2657], ["H", 0.0, 0.3333, 0.2657], ["O", 0.4894, 0.7157, 0.7833], ["Tm", 0.1456, 0.9508, 0.9296], ["O", 0.4104, 0.1601, 0.8472], ["O", 0.136, 0.4899, 0.7073], ["O", 0.7465, 0.9533, 0.8435], ["Tm", 0.3406, 0.2579, 0.7339], ["O", 0.0108, 0.5401, 0.7591], ["O", 0.1631, 0.8268, 0.9648], ["O", 0.3252, 0.6884, 0.6563], ["Tm", 0.8398, 0.9963, 0.9403], ["O", 0.1132, 0.7751, 0.7918], ["O", 0.592, 0.6361, 0.8469], ["Tm", 0.8044, 0.925, 0.6792], ["O", 0.758, 0.9854, 0.7818], ["B", 0.9581, 0.4041, 0.8799], ["O", 0.546, 0.4064, 0.8008], ["O", 0.7888, 0.5555, 0.7806], ["B", 0.497, 0.5119, 0.8605], ["B", 0.0279, 0.0133, 0.8778], ["O", 0.0415, 0.1276, 0.8608], ["O", 0.593, 0.9942, 0.717], ["O", 0.4938, 0.5053, 0.6566], ["Tm", 0.3407, 0.5409, 0.6836], ["O", 0.6103, 0.2069, 0.7748], ["B", 0.734, 0.1049, 0.716], ["O", 0.5207, 0.1236, 0.8961], ["O", 0.3473, 0.4616, 0.8538], ["Tm", 0.3939, 0.4948, 0.8014], ["O", 0.8403, 0.1413, 0.6561], ["Tm", 0.7788, 0.3976, 0.7459], ["O", 0.2218, 0.2034, 0.9179], ["O", 0.9173, 0.9396, 0.8979], ["Tm", 0.4144, 0.155, 0.801], ["O", 0.823, 0.3344, 0.8926], ["Tm", 0.899, 0.1579, 0.8289], ["O", 0.3663, 0.0749, 0.711], ["O", 0.188, 0.3125, 0.9626], ["Tm", 0.6777, 0.812, 0.8807], ["O", 0.2049, 0.5358, 0.8065], ["O", 0.4966, 0.6534, 0.915], ["O", 0.1722, 0.8375, 0.6558], ["Tm", 0.1809, 0.0228, 0.6835], ["O", 0.1461, 0.8083, 0.7148], ["B", 0.5709, 0.612, 0.9341], ["O", 0.5683, 0.3663, 0.7177], ["Tm", 0.5589, 0.8875, 0.8174], ["O", 0.3531, 0.9245, 0.8128], ["Tm", 0.9882, 0.7422, 0.7515], ["Tm", 0.6764, 0.1913, 0.9325], ["B", 0.8379, 0.6756, 0.9354], ["O", 0.6717, 0.9725, 0.911], ["O", 0.5184, 0.528, 0.9597], ["O", 0.179, 0.356, 0.6553], ["Tm", 0.6318, 0.2988, 0.8646], ["O", 0.9819, 0.48, 0.9649], ["O", 0.1606, 0.7333, 0.841], ["B", 0.1582, 0.1448, 0.7913], ["O", 0.6571, 0.8339, 0.9635], ["O", 0.9619, 0.7164, 0.9199], ["Tm", 0.0223, 0.6345, 0.6823], ["O", 0.3088, 0.6671, 0.9626], ["O", 0.8326, 0.1659, 0.9625], ["O", 0.307, 0.1658, 0.9627], ["O", 0.7612, 0.4615, 0.8291], ["O", 0.6607, 0.3299, 0.9625], ["Tm", 0.9845, 0.5287, 0.808], ["Tm", 0.6206, 0.8209, 0.7437], ["O", 0.1481, 0.9914, 0.878], ["Tm", 0.3678, 0.8652, 0.6945], ["O", 0.2251, 0.1013, 0.7705], ["O", 0.3514, 0.1673, 0.6553], ["O", 0.8563, 0.674, 0.6558], ["O", 0.6864, 0.7354, 0.7084], ["O", 0.4427, 0.7992, 0.8595], ["B", 0.696, 0.48, 0.8041], ["O", 0.6571, 0.1414, 0.8236], ["B", 0.2097, 0.8123, 0.8145], ["O", 0.8845, 0.8764, 0.7597], ["B", 0.8823, 0.9796, 0.7764], ["O", 0.011, 0.9868, 0.9636], ["O", 0.4979, 0.0055, 0.6567], ["Tm", 0.2385, 0.5894, 0.8565], ["O", 0.3171, 0.4271, 0.7558], ["Tm", 0.2266, 0.5692, 0.7525], ["O", 0.5125, 0.0108, 0.9625], ["O", 0.1658, 0.2001, 0.7054], ["B", 0.707, 0.2138, 0.7963], ["Tm", 0.4652, 0.8318, 0.9333], ["O", 0.8429, 0.0726, 0.7169], ["O", 0.2777, 0.8345, 0.9108], ["Tm", 0.2819, 0.2374, 0.8694], ["Tm", 0.1093, 0.634, 0.935], ["O", 0.7695, 0.2467, 0.7111], ["O", 0.8331, 0.6601, 0.9656], ["O", 0.9852, 0.4623, 0.6543], ["O", 0.8593, 0.5817, 0.7155], ["Tm", 0.0099, 0.28, 0.6884], ["O", 0.5196, 0.4156, 0.8764], ["O", 0.6342, 0.8134, 0.6525], ["O", 0.3997, 0.7109, 0.7207], ["O", 0.0083, 0.0932, 0.7918], ["Tm", 0.6769, 0.5509, 0.6869], ["Tm", 0.5578, 0.197, 0.6854], ["O", 0.7129, 0.6613, 0.9215], ["O", 0.0, 0.9924, 0.6549], ["O", 0.2461, 0.2395, 0.8127], ["O", 0.9796, 0.3829, 0.8494], ["Tm", 0.3518, 0.9485, 0.8697], ["B", 0.2418, 0.2363, 0.9478], ["O", 0.0836, 0.5029, 0.8943], ["O", 0.6705, 0.369, 0.6551], ["O", 0.8524, 0.296, 0.791]]}, "definitions": "The barrier for holes is the channel's valence edge less the insulator's, and that for electrons is the insulator's conduction edge less the channel's. By our own rule, the glass's valence edge passes over one filled level for every 20 anions, which in oxides usually puts it 0.2 to 0.7 eV under the highest, and with nitrogen can put it further. Its conduction edge passes over up to as many empty levels that are spread over fewer than ten atoms.", "run_times": ["r²SCAN and HSE06 on the channel's crystal in our DFT code (8 atoms): 8 s on 16 vCPUs (Intel Xeon).", "melt, quench and vibrations of the glass with PET-MAD, 6 runs (100 atoms): 1,548 to 2,704 s each on 4 vCPUs (AMD EPYC).", "r²SCAN relaxation of the glass in our DFT code, 6 runs (100 atoms): 203 to 672 s each on 16 vCPUs (Intel Xeon).", "levels of the glass in our DFT code, once with HSE06 and twice with dielectric-dependent PBE0, 6 runs (100 atoms): 227 to 476 s each on 16 vCPUs (Intel Xeon).", "melt and quench of the insulator on the channel with PET-MAD, 10 runs (280 atoms): 1,419 to 1,628 s each on 16 vCPUs (AMD EPYC).", "r²SCAN relaxation of the stack in our DFT code, 10 runs (376 atoms): 311 to 548 s each on 16 vCPUs (Intel Xeon)."]}